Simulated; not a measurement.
{"formula": "Sb2Se3", "space_group": "Pnma", "property": "a dopant's or impurity's charge states, levels and formation energy", "of": {"defect": "interstitial Al"}, "series": ["Guests between the atoms in Sb2Se3 (Pnma)", "Al between the atoms in different crystals"], "results": {"r²SCAN+rVV10": {"method": {"name": "r²SCAN+rVV10 supercell at one k-point, searched from several starting structures in PBEsol, corrected for its size, and set against HSE06's band edges, with the energies of the states that are stable or nearly so from a larger supercell of 120 atoms at four k-points", "program": "VASP 6.6.1 for the supercells and the alignment of the band edges, and our DFT code for the host's permittivities, gap in HSE06 and competing phases, with our own scripts for the search, the relaxations and the size correction", "known_error": "As it's run here, against 10 measured levels of interstitials (all in Si or Ge), this method was 0.08 eV off on average, or 7% of the gap (18% at worst), where guessing mid-gap is 27% off. Any that it didn't find in the gap (2) count as at its edge. That passed our mark. The tests of the method as it's run here weren't blind: the calculation, and our rules for which values count, were refined after results on those cases had been seen, though nothing was fitted to them. Formation energies were checked only for 8 interstitial 3d metals in Si, and were 0.43 eV (16%) from measured ones on average, and mostly too low.", "formation_energies": "They are VASP's, all lowered by 0.02 eV, which is our DFT code's difference from it on single points at a charge of +3, each with its own elements. That is because VASP's PAW files here are lighter."}, "values": {"host_band_gap_in_HSE06_eV": 1.41, "stable_charges": [3, 1], "further_charges_may_be_stable": true, "transition_levels": [{"charges": "+3/+1", "above_valence_band_eV": 0.72, "below_conduction_band_eV": 0.69}], "formation_energy_with_fermi_level_at_valence_band_top_eV": {"+3": -1.15, "+2": -0.25, "+1": 0.28}, "formation_energy_with_fermi_level_in_mid_gap_eV": 0.96, "growth_for_these_energies": {"favours_the_defect": "most", "chemical_potentials_from_elements_at_0_K_eV": {"Al": -1.81}, "in_equilibrium_with": ["elemental Sb", "solid Al₂SbSe₄ (structure by analogy)"]}, "capture_of_a_carrier": {"check_of_the_relaxation_energy": {"method": "r²SCAN+rVV10 in VASP, on its own structures, corrected for each cell's size", "in_the_first_supercell_at_one_k_point_eV": 0.71, "in_120_atoms_with_four_k_points_eV": 0.73}, "charge_before": 2, "captures": "electron", "zero_phonon_line_eV": 0.88, "relaxation_energy_eV": 0.71, "mean_phonon_energy_meV": null, "huang_rhys_factor": null, "classical_barrier_to_nonradiative_capture_eV": null, "emission_peak_if_radiative_eV": null, "emission_width_at_300_K_eV": null}}, "bader_charges": {"method": "Bader's partition of r²SCAN+rVV10's density in our DFT code, on VASP's structures and spins, in units of e. They are usually much smaller than formal charges.", "by_the_cell's_charge": {"+3": {"guest": 2.24, "nearest_neighbours": [{"element": "Se", "count": 4, "mean_charge": -0.99, "in_the_perfect_crystal": -0.66}]}, "+1": {"guest": 2.13, "nearest_neighbours": [{"element": "Sb", "count": 1, "mean_charge": 0.13, "in_the_perfect_crystal": 1.0}, {"element": "Se", "count": 3, "mean_charge": -1.0, "in_the_perfect_crystal": -0.69}]}}}, "second_code": {"method": "Our DFT code repeated the stable states in r²SCAN+rVV10 as single points on VASP's structures and spins, with its own PAW files and its own energies of the elements. It then searched each for a lower electronic state, with the spin free and the atoms held. The structures, the band edges, any change in a larger supercell and any hydrogen-like estimate are taken from the first calculation, so those aren't checked.", "levels_above_valence_band": {"(+3/+1)": {"VASP_eV": 0.72, "dft_eV": 0.72, "difference_as_percent_of_the_gap": 0.1}}, "formation_energy_from_the_elements_in_mid_gap": {"VASP_eV": -0.83, "dft_eV": -0.85, "difference_as_percent": -2.7}, "search_by_charge": {"+3": "It found no state more than 0.05 eV lower.", "+1": "It found no state more than 0.05 eV lower."}}}, "HSE06": {"method": {"name": "HSE06 supercell at one k-point, with the atoms relaxed from where r²SCAN+rVV10 left them after a search in PBEsol, and corrected for its size, with r²SCAN+rVV10's changes of energy in a larger supercell of 120 atoms at four k-points", "program": "Our DFT code, after the semilocal runs in VASP 6.6.1, with our own scripts for the search, the relaxations and the size correction", "known_error": "As it's run here, against 9 measured levels of interstitials (all in Si or Ge), this method was 0.13 eV off on average, or 12% of the gap (28% at worst), where guessing mid-gap is 26% off. Any that it didn't find in the gap (2) count as at its edge. That missed our pass mark, since it lacked over a fifth of the levels. It gave no value for 1 more. The tests of the method as it's run here weren't blind: the calculation, and our rules for which values count, were refined after results on those cases had been seen, though nothing was fitted to them."}, "values": {"host_band_gap_eV": 1.44, "stable_charges": null, "transition_levels": [{"charges": "+3/+1", "above_valence_band_eV": 0.74, "below_conduction_band_eV": 0.7}, {"charges": "+1/0", "above_valence_band_eV": null, "below_conduction_band_eV": null}]}}, "DD-RSH-CAM": {"method": {"name": "DD-RSH-CAM supercell at one k-point, with the atoms relaxed from where r²SCAN+rVV10 left them after a search in PBEsol, and corrected for its size, with r²SCAN+rVV10's changes of energy in a larger supercell of 120 atoms at four k-points", "program": "Our DFT code, after the semilocal runs in VASP 6.6.1, with our own scripts for the search, the relaxations and the size correction", "known_error": "As it's run here, against 9 measured levels of interstitials (all in Si or Ge), this method was 0.23 eV off on average, or 20% of the gap (54% at worst), and mostly too high, where guessing mid-gap is 26% off. Any that it didn't find in the gap (2) count as at its edge. That missed our pass mark, since it lacked over a fifth of the levels. It gave no value for 1 more. The tests of the method as it's run here weren't blind: the calculation, and our rules for which values count, were refined after results on those cases had been seen, though nothing was fitted to them."}, "values": {"host_band_gap_eV": 1.37, "stable_charges": null, "transition_levels": [{"charges": "+3/+1", "above_valence_band_eV": 0.69, "below_conduction_band_eV": 0.68}, {"charges": "+1/0", "above_valence_band_eV": null, "below_conduction_band_eV": null}]}}}, "agreement": "This defect has no settled list of stable charges in HSE06 or DD-RSH-CAM, so the functionals aren't compared on those, or on whether it has donor or acceptor levels. The one level that can be compared is (+3/+1): r²SCAN+rVV10, HSE06 and DD-RSH-CAM put it 51%, 51% and 50% of the way up their gaps, and differ by 1% of the gap. Levels that aren't settled in HSE06 and DD-RSH-CAM are left out of this comparison, and may differ more. These results aren't independent: the hybrids start from r²SCAN+rVV10's structures and spins, or from each other's, and try no other charge, and r²SCAN+rVV10 takes HSE06's band edges.", "formation_energy_from_the_elements_in_mid_gap": {"about": "The guest comes from its element at 0 K, and any atom that it replaces returns to its own, so no compound limits their chemical potentials. The Fermi level is in the middle of HSE06's gap, and each method has its own lowest charge there. The elements have r²SCAN's structures and magnetic orders in each method, but for weak moments and moves worth under 0.05 eV, and any change that r²SCAN found in a larger supercell is added in each. Unless it's noted otherwise, the r²SCAN and rev-vdW-DF2 values are VASP's, shifted by our DFT code's difference from it on single points in r²SCAN. The HSE06 value comes from the same code and supercells as its levels, with no dispersion forces. The rev-vdW-DF2 value comes from single points in VASP on r²SCAN's structures and spins, at each charge within 0.5 eV of the lowest in r²SCAN. HSE06's and rev-vdW-DF2's formation energies haven't been checked against measurements.", "r²SCAN+rVV10": {"program": "VASP, shifted towards our DFT code", "charge": 3, "energy_eV": -0.85}, "HSE06": {"no_value": "It isn't settled in this method."}, "rev-vdW-DF2": {"program": "VASP, shifted towards our DFT code", "charge": 3, "energy_eV": -0.89}, "agreement": {"on_the_sign": "they agree", "spread_eV": 0.04, "spread_as_percent_of_the_mean_size": 5}}, "explaining_quantities": {"about": "These are for the first supercell, and the charges that came out stable, except those whose energy is only an estimate. Each functional relaxes from the last one's structure, and stops once it's predicted to gain under 8 meV more (16 in r²SCAN, after its first step), so distances may be a few hundredths of an Å off its own minimum, or still the last one's. One k-point can split bonds that should be equal, by as much as 6% for a soft centre in a narrow gap, and so a splitting of that size doesn't show a real distortion. A guest's move off its site may be false too. Orbitals are Kohn–Sham ones at the supercell's one k-point, which misses the band edges, and count from that functional's own valence-band top with no correction for the cell's charge, so they aren't transition levels. The nearest atoms needn't all be bonded.", "host_band_edges_on_r²SCAN+rVV10's_structure_with_the_mean_potentials_aligned": {"r²SCAN+rVV10": {"valence_band_top_eV": 0.0, "conduction_band_bottom_eV": 1.09}, "HSE06": {"valence_band_top_eV": -0.21, "conduction_band_bottom_eV": 1.21}}, "host_static_permittivity_in_r²SCAN_principal_values": [12.8, 101.4, 108.6], "r²SCAN+rVV10": {"moments_and_shares": "within VASP's atomic spheres", "by_charge": {"+3": {"nearest_atoms_Å": {"Se": [2.36, 2.37, 2.39, 2.4]}, "largest_move_of_a_host_atom_Å": 0.24, "the_cell's_moment_μB": 0, "highest_filled_orbital": {"eV": -0.06, "percent_on_the_guest": 0}, "lowest_empty_orbital": {"eV": 0.84, "percent_on_the_guest": 4}}, "+1": {"nearest_atoms_Å": {"Se": [2.37, 2.42, 2.42], "Sb": [2.63]}, "largest_move_of_a_host_atom_Å": 1.76, "the_cell's_moment_μB": 0, "highest_filled_orbital": {"eV": -0.08, "percent_on_the_guest": 1}, "lowest_empty_orbital": {"eV": 1.28, "percent_on_the_guest": 0}}}}, "HSE06": {"moments_and_shares": "Hirshfeld's and Voronoi's, in our DFT code", "by_charge": {"+3": {"is_settled": false, "nearest_atoms_Å": {"Se": [2.36, 2.37, 2.38, 2.39]}, "largest_move_of_a_host_atom_Å": 0.27, "the_cell's_moment_μB": 0, "highest_filled_orbital": {"eV": -0.05, "percent_on_the_guest": 0}, "lowest_empty_orbital": {"eV": 1.33, "percent_on_the_guest": 6}}, "+1": {"is_settled": false, "nearest_atoms_Å": {"Se": [2.36, 2.42, 2.42], "Sb": [2.64]}, "largest_move_of_a_host_atom_Å": 1.79, "the_cell's_moment_μB": 0, "highest_filled_orbital": {"eV": -0.09, "percent_on_the_guest": 1}, "lowest_empty_orbital": {"eV": 1.69, "percent_on_the_guest": 1}}}}, "DD-RSH-CAM": {"moments_and_shares": "Hirshfeld's and Voronoi's, in our DFT code", "by_charge": {"+3": {"is_settled": false, "nearest_atoms_Å": {"Se": [2.36, 2.37, 2.39, 2.4]}, "largest_move_of_a_host_atom_Å": 0.24, "the_cell's_moment_μB": 0, "highest_filled_orbital": {"eV": -0.07, "percent_on_the_guest": 0}, "lowest_empty_orbital": {"eV": 1.2, "percent_on_the_guest": 6}}, "+1": {"is_settled": false, "nearest_atoms_Å": {"Se": [2.36, 2.42, 2.42], "Sb": [2.65]}, "largest_move_of_a_host_atom_Å": 1.79, "the_cell's_moment_μB": 0, "highest_filled_orbital": {"eV": -0.09, "percent_on_the_guest": 1}, "lowest_empty_orbital": {"eV": 1.61, "percent_on_the_guest": 1}}}}}, "structure": {"host": {"relaxed_in": "r²SCAN+rVV10", "relaxed_by": "our DFT code", "cell": {"a": 12.011, "b": 3.989, "c": 11.609}, "sites": [["Sb", "4c", 0.0304, 0.25, 0.171], ["Sb", "4c", 0.3552, 0.25, 0.9615], ["Se", "4c", 0.0531, 0.25, 0.6286], ["Se", "4c", 0.2104, 0.25, 0.3061], ["Se", "4c", 0.3721, 0.25, 0.5542]], "starting_structure": "a measured one from the Crystallography Open Database"}, "defect_in_r²SCAN+rVV10": {"supercell_vectors_Å": [[0.0, 0.0, -11.609], [0.0, -11.966, 0.0], [-12.011, 0.0, 0.0]], "the_16_nearest_atoms_from_the_guest_by_charge_Å": {"+3": [["Se", 2.29, 0.01, -0.57], ["Se", -1.68, -0.04, -1.67], ["Se", -0.62, 1.94, 1.25], ["Se", -0.61, -1.95, 1.25], ["Sb", -2.92, 2.05, -0.23], ["Sb", -2.9, -2.09, -0.2], ["Sb", -1.5, 0.02, 3.33], ["Sb", 1.11, 2.03, -2.84], ["Sb", 1.11, -2.06, -2.83], ["Sb", 3.27, -1.99, 1.6], ["Sb", 3.28, 2.03, 1.59], ["Se", -3.8, 0.01, 2.1], ["Se", 0.3, -0.01, -4.57], ["Se", -1.68, 3.97, -1.59], ["Se", 2.23, 3.98, -0.76], ["Se", 2.22, -3.98, -0.77]], "+1": [["Se", -1.74, 0.0, 1.61], ["Se", -0.36, -1.95, -1.38], ["Se", -0.37, 1.94, -1.39], ["Sb", 2.34, 0.02, 1.19], ["Sb", -2.82, 2.0, -0.35], ["Sb", -2.82, -2.03, -0.35], ["Se", 1.64, 2.2, 2.57], ["Se", 1.68, -2.17, 2.59], ["Sb", -1.42, -0.03, -3.79], ["Se", 3.5, -2.02, -0.69], ["Sb", 0.76, -4.0, 0.56], ["Se", 3.51, 2.04, -0.69], ["Sb", 0.77, 4.02, 0.55], ["Se", -3.58, -0.01, -2.17], ["Se", 2.51, -0.02, -3.56], ["Sb", -0.68, -1.94, 3.88]]}}}, "notes": {"on all the methods": ["Charges from +3 to +1 were calculated, in a supercell of 60 atoms whose images lie 11.6 Å apart. There, at one mean-value k-point, away from Γ, VASP relaxed 102 defect structures with PBEsol, and then, with r²SCAN+rVV10, the best at each charge that the defect held. A relaxation stops, often at its first step in the second functional, once it is predicted to gain under 4 meV more in the first or 8 meV in the second (16 after its first step), and that gain is counted. One that runs out of steps may have up to 50 meV left. The size correction (after Kumagai and Oba) uses a static permittivity of 13 to 109 by axis. Of the structures in PBEsol, 72 began from random places, at charges of +3, +2 and +1, and six of these came to no usable end. An earlier best structure at each such charge was also relaxed further in PBEsol, towards a tolerance of 0.2 meV. Where PBEsol left other forms near the best there, the lowest few were relaxed in r²SCAN+rVV10 too. Last, four in PBEsol began from the best structure of a nearby charge. That stage found no clearly lower state that is counted.", "Only its likeliest places and some random ones were calculated, so a lower one may have been missed.", "A guest that takes a host atom's site, and leaves that atom between the others, can count as this defect too, but the search often misses such forms. The values aren't compared with those of the two as separate defects, which may cost less.", "Only the nearest neighbours are listed, so longer bonds may be left out.", "Every value leaves out spin–orbit coupling, which in r²SCAN+rVV10 narrows the host's gap by 0.09 eV (8%).", "The host was relaxed with its symmetry kept. On a coarser k-mesh that both codes took, VASP's gap with the supercell's PAW files differs from our DFT code's in HSE06 by −0.030 eV (−2.1%), and in DD-RSH-CAM by −0.054 eV (−4.0%). The conduction-band bottom is set by our DFT code's gap, so depths below it from VASP's cells would change by as much against VASP's own.", "DD-RSH-CAM's share of exact exchange comes from the electronic permittivity in r²SCAN, and wasn't made self-consistent. Fitted to the screening in the random-phase approximation on r²SCAN's bands, its inverse range is 1.19 Å⁻¹.", "The search can still miss a lower structure. In 91 settled defects of a random sample, twelve further random starting structures at each charge that they held lowered the least energy at some Fermi level by over 0.1 eV in 11, in r²SCAN's first supercell. The median of those falls was 0.4 eV (17% of the gap), and the largest 1.9 eV. Counting unstable charges too, 27 of 424 states fell by over 0.1 eV. This record's search had one more round than was tested there, and how often that still misses a structure wasn't measured.", "To scale any error here, 0.1 eV is 7.1% of this crystal's gap in HSE06. The tests and other runs of ours that the methods' notes cite mostly used earlier builds of the programs."], "on r²SCAN+rVV10": ["Aligned by the mean electrostatic potential, HSE06's valence-band top lies 0.21 eV below r²SCAN+rVV10's, and its conduction-band bottom 0.12 eV above r²SCAN+rVV10's, whose gap is 1.09 eV with the supercell's settings. Unless it is said below, a deep level stays put while those edges move, so its depth changes by that edge's shift.", "With r²SCAN+rVV10, VASP also relaxed the states that are stable or nearly so in a larger supercell, of 120 atoms whose images lie 16.7 Å apart, and corrected them likewise. That changed their energies by +0.04 eV at +3, 0.00 eV at +2 and +0.01 eV at +1. In that cell they and the perfect crystal were last relaxed with four k-points in place of one, which by itself changed their energies by up to 0.01 eV. The results include those changes, while the structures and the relaxation that follows a capture are the first cell's. Any other charge takes the change of the nearest one that was repeated. Counting from the valence-band top, the first cell alone gave (+3/+1) at 0.74 eV; (+1/0) shallow, under 0.01 eV from the conduction-band bottom by a hydrogen-like model. Not all of that is settled.", "The level (+3/+1) takes more than one electron at once (negative U), and there the charge +2 lies 0.18 eV higher.", "At a charge of +3, it has 4 Se at 2.36 to 2.40 Å. At a charge of +1, it has 3 Se at 2.37 to 2.42 Å and 1 Sb at 2.63 Å, and one Sb atom has moved 1.8 Å away from it.", "From its element at 0 K, whatever else that would form, it costs 1.81 eV less.", "At a charge of +2 the defect can capture an electron from the conduction-band bottom, which frees 0.88 eV. The atoms then rearrange, by 28.3 amu^½ Å in mass-weighted distance, and give 0.71 eV to phonons, so the emission peaks at 0.17 eV. Of that relaxation, 0.02 eV is the correction for the cell's size, mostly for the ions' polarisation beyond it. The motion and its forces are only those within the cell. An atom moves by 1.5 Å or more, even to the nearest copy of the final structure. Any error in HSE06's gap passes into these energies. So this capture's relaxation probably includes a step from one well to another, which one pair of parabolas doesn't describe, and no phonon energy, Huang–Rhys factor, barrier or width is given. This capture is at the level (+2/+1), 0.54 eV above the valence-band top and 0.88 eV below the conduction-band bottom. That isn't among the levels above, since the state at a charge of +2 misses being stable by 0.18 eV where it comes nearest. In that state, with one unpaired electron and 41% of the atoms' spin on one Sb, it has 4 Se at 2.33 to 2.40 Å. With the atoms held, the captured electron's level lies near its band as the supercell's own run has that, which needn't be at the edge from which these energies count. So it may be mixed with that band's states, which would weaken the forces, and the phonons' energy, the Huang–Rhys factor and any emission's width aren't settled. By these energies so much of what the capture frees goes to phonons that it would hardly give light, so its peak is only for information. In our tests of an earlier version of this method in GaN, emission peaks were 0.15 to 0.9 eV too low, or 4 to 26% of its gap.", "No run was made at a negative charge, since the search stops where PBEsol shows no level of the defect's own for more electrons, so such a state isn't ruled out.", "No charge more negative than +1 was calculated. The defect may rearrange again to take more carriers, so which of those are stable isn't known.", "These numbers aren't settled, and are only for information. With the Fermi level at the valence-band top, the formation energy came out at 1.69 eV at a charge of 0. Counted from the valence-band top, the runs put the level (+1/0) at 1.41 eV.", "With the Fermi level less than 0.38 eV above the valence-band top its energy is below zero, so it would form until it had pushed the Fermi level back.", "The chemical potentials rest on energies at 0 K in r²SCAN+rVV10, by our DFT code, of the elements, the host and any competing phases, each relaxed within its symmetry and searched for lower magnetic states in small cells. Those phases were picked from lists of known and predicted crystals by earlier calculations and learned potentials' estimates, so one may have been missed. Unmeasured cells that seem to be only the host with a little of the guest weren't counted.", "The potentials depend on a compound of which our lists have no measured structure. If it isn't really so stable, the defect would usually cost less."], "on HSE06": ["Our DFT code then relaxed the perfect cell and three of the defect's structures in HSE06, on the same lattice but without dispersion forces. The perfect cell's atoms moved by up to 0.03 Å, which gained 0.14 eV, and the defect's structures were given the same moves beforehand. The valence-band top and the gap of 1.44 eV are HSE06's by our DFT code for the crystal's own cell, whose atoms were relaxed likewise, but on a k-mesh and with its symmetry kept. That widened the gap by 0.03 eV.", "The study in r²SCAN has these doubts. No charge more negative than +1 was calculated. The defect may rearrange again to take more carriers, so which of those are stable isn't known. The hybrid started only from its structures, so a level beside a charge of 0 isn't settled here either.", "At each structure's end our DFT code searched for a lower electronic state, with the net spin free. The atoms were held in that search, so it can miss a state that is lower only once they have moved. For the states that count it found none more than 0.03 eV lower.", "With r²SCAN+rVV10, VASP also relaxed the states that are stable or nearly so in a larger supercell, of 120 atoms whose images lie 16.7 Å apart, and corrected them likewise. That changed their energies by +0.04 eV at +3, 0.00 eV at +2 and +0.01 eV at +1. In that cell they and the perfect crystal were last relaxed with four k-points in place of one, which by itself changed their energies by up to 0.01 eV. HSE06 wasn't run in that cell, and its energies at those charges are given the same changes. Any other charge takes the change of the nearest one that was repeated.", "As the Fermi level rises through the gap, the defect's charge seems to go from +3 to +1, then 0. (+3/+1) lies 0.74 eV above the valence-band top and 0.70 eV below the conduction-band bottom. It takes more than one electron at once (negative U), and there the charge +2 lies 0.24 eV higher. (+1/0) is shallow: no supercell had that charge, and a hydrogen-like model with a calculated band mass of 0.37 free-electron masses binds it by under 0.01 eV. No negative state was found to be stable in the gap.", "Counting from the valence-band top, the study from r²SCAN+rVV10's energies, in HSE06's gap of 1.41 eV on r²SCAN's structure, has (+3/+1) at 0.72 eV; (+1/0) shallow, under 0.01 eV from the conduction-band bottom by a hydrogen-like model. Not all of that study's levels are settled.", "At a charge of +3, it has 4 Se at 2.36 to 2.39 Å. At a charge of +1, it has 3 Se at 2.36 to 2.42 Å and 1 Sb at 2.64 Å, and one Sb atom has moved 1.8 Å away from it.", "The defect's own relaxation in HSE06 gained 0.05 eV at +3, 0.03 eV at +2 and 0.02 eV at +1.", "The following capture's numbers are only for information, and aren't settled, since one of its two states isn't counted as stable. At a charge of +2 the defect can capture an electron from the conduction-band bottom, which frees 0.94 eV. The atoms then rearrange, by 28.5 amu^½ Å in mass-weighted distance, and give 0.85 eV to phonons, so the emission peaks at 0.09 eV. Of that relaxation, 0.02 eV is the correction for the cell's size, mostly for the ions' polarisation beyond it. The motion and its forces are only those within the cell. An atom moves by 1.5 Å or more, even to the nearest copy of the final structure. Any error in HSE06's gap passes into these energies. So this capture's relaxation probably includes a step from one well to another, which one pair of parabolas doesn't describe, and no phonon energy, Huang–Rhys factor, barrier or width is given. This capture is at the level (+2/+1), 0.50 eV above the valence-band top and 0.94 eV below the conduction-band bottom. That isn't among the levels above, since the state at a charge of +2 misses being stable by 0.24 eV where it comes nearest. In that state, with one unpaired electron and 39% of the atoms' spin on one Sb, it has 4 Se at 2.32 to 2.40 Å.", "No run was made at a charge of 0, so a deeper state there isn't ruled out. No run was made at a negative charge, since the search stops where PBEsol shows no level of the defect's own for more electrons, so such a state isn't ruled out."], "on DD-RSH-CAM": ["Our DFT code then relaxed the perfect cell and three of the defect's structures in DD-RSH-CAM, on the same lattice but without dispersion forces. The perfect cell's atoms moved by up to 0.03 Å, which gained 0.07 eV, and the defect's structures were given the same moves beforehand. The valence-band top and the gap of 1.37 eV are DD-RSH-CAM's by our DFT code for the crystal's own cell, whose atoms were relaxed likewise, but on a k-mesh and with its symmetry kept. That widened the gap by 0.02 eV. DD-RSH-CAM's share of exact exchange falls from 100% at short range to 7% at long range, which is the inverse of the crystal's electronic permittivity, and is half way between at 0.4 Å.", "The study in r²SCAN has these doubts. No charge more negative than +1 was calculated. The defect may rearrange again to take more carriers, so which of those are stable isn't known. The hybrid started only from its structures, so a level beside a charge of 0 isn't settled here either.", "At each structure's end our DFT code searched for a lower electronic state, with the net spin free. The atoms were held in that search, so it can miss a state that is lower only once they have moved. For the states that count it found none more than 0.03 eV lower.", "With r²SCAN+rVV10, VASP also relaxed the states that are stable or nearly so in a larger supercell, of 120 atoms whose images lie 16.7 Å apart, and corrected them likewise. That changed their energies by +0.04 eV at +3, 0.00 eV at +2 and +0.01 eV at +1. In that cell they and the perfect crystal were last relaxed with four k-points in place of one, which by itself changed their energies by up to 0.01 eV. DD-RSH-CAM wasn't run in that cell, and its energies at those charges are given the same changes. Any other charge takes the change of the nearest one that was repeated.", "As the Fermi level rises through the gap, the defect's charge seems to go from +3 to +1, then 0. (+3/+1) lies 0.69 eV above the valence-band top and 0.68 eV below the conduction-band bottom. It takes more than one electron at once (negative U), and there the charge +2 lies 0.19 eV higher. (+1/0) is shallow: no supercell had that charge, and a hydrogen-like model with a calculated band mass of 0.37 free-electron masses binds it by under 0.01 eV. No negative state was found to be stable in the gap.", "Counting from the valence-band top, the study from r²SCAN+rVV10's energies, in HSE06's gap of 1.4 eV, has (+3/+1) at 0.72 eV; (+1/0) shallow, under 0.01 eV from the conduction-band bottom by a hydrogen-like model. That puts (+3/+1) 0.69 eV below HSE06's conduction-band bottom. Not all of that study's levels are settled.", "At a charge of +3, it has 4 Se at 2.36 to 2.40 Å. At a charge of +1, it has 3 Se at 2.36 to 2.42 Å and 1 Sb at 2.65 Å, and one Sb atom has moved 1.8 Å away from it.", "The defect's own relaxation in DD-RSH-CAM gained 0.03 eV at +3, 0.02 eV at +2 and 0.02 eV at +1.", "The following capture's numbers are only for information, and aren't settled, since one of its two states isn't counted as stable. At a charge of +2 the defect can capture an electron from the conduction-band bottom, which frees 0.87 eV. The atoms then rearrange, by 28.5 amu^½ Å in mass-weighted distance, and give 0.75 eV to phonons, so the emission peaks at 0.13 eV. Of that relaxation, 0.03 eV is the correction for the cell's size, mostly for the ions' polarisation beyond it. The motion and its forces are only those within the cell. An atom moves by 1.5 Å or more, even to the nearest copy of the final structure. Any error in DD-RSH-CAM's gap passes into these energies. So this capture's relaxation probably includes a step from one well to another, which one pair of parabolas doesn't describe, and no phonon energy, Huang–Rhys factor, barrier or width is given. This capture is at the level (+2/+1), 0.50 eV above the valence-band top and 0.87 eV below the conduction-band bottom. That isn't among the levels above, since the state at a charge of +2 misses being stable by 0.19 eV where it comes nearest. In that state, with one unpaired electron and 35% of the atoms' spin on one Sb, it has 4 Se at 2.33 to 2.40 Å.", "No run was made at a charge of 0, so a deeper state there isn't ruled out. No run was made at a negative charge, since the search stops where PBEsol shows no level of the defect's own for more electrons, so such a state isn't ruled out."]}, "run_times": ["HSE06 single point, with a search for lower states, in our DFT code, 2 runs (60 to 61 atoms): 133 to 531 s each on 8 vCPUs (Intel Xeon).", "HSE06 relaxation, with a search for lower states, in our DFT code, 5 runs (60 to 61 atoms): 394 to 703 s each on 8 vCPUs (AMD EPYC, Intel Xeon).", "HSE06 band edges of the host in our DFT code (20 atoms): 21 s on 16 vCPUs (AMD EPYC).", "HSE06 relaxation of the host's own cell in our DFT code (20 atoms): 90 s on 8 vCPUs (AMD EPYC).", "HSE06 band edges of the host in our DFT code (20 atoms): 42 s on 8 vCPUs (Intel Xeon).", "DD-RSH-CAM single point, with a search for lower states, in our DFT code, 2 runs (60 to 61 atoms): 250 to 296 s each on 8 vCPUs (AMD EPYC, Intel Xeon).", "DD-RSH-CAM relaxation, with a search for lower states, in our DFT code, 5 runs (60 to 61 atoms): 407 to 1,178 s each on 8 vCPUs (AMD EPYC, Intel Xeon).", "DD-RSH-CAM band edges of the host in our DFT code (20 atoms): 33 s on 16 vCPUs (AMD EPYC).", "DD-RSH-CAM relaxation of the host's own cell in our DFT code (20 atoms): 147 s on 8 vCPUs (AMD EPYC).", "DD-RSH-CAM band edges of the host in our DFT code (20 atoms): 92 s on 8 vCPUs (AMD EPYC).", "HSE06 single point of a reference in our DFT code (1 atoms): 11 s on 8 vCPUs (AMD EPYC).", "r²SCAN+rVV10 single point, with a search for lower states, in our DFT code, 3 runs (60 to 61 atoms): 146 to 180 s each on 8 vCPUs (Intel Xeon).", "r²SCAN+rVV10 single point of a reference in our DFT code (1 atoms): 2 s on 8 vCPUs (AMD EPYC)."]}